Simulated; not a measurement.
{"formula": "Zn2P2O7", "space_group": "C2/m", "property": "point defect", "of": {"defect": "F on O's site", "site": ["O", "8j", 0.2224, 0.153, 0.222]}, "method": {"name": "r²SCAN supercell at one k-point, searched from several starting structures in PBEsol, corrected for its size, and set against HSE06's band edges", "program": "VASP 6.6.1, with our DFT code for the band edges and the permittivity, and pydefect 0.10.1 for the correction", "known_error": "Twenty donors' levels were 0.15 eV from measured ones on average, but the seven deeper than 0.1 eV were 0.4 off and the worst 1.4; formation energies were 0.5 eV off for Schottky and Frenkel pairs, nearly all in halides, and a like calculation of neutral oxygen vacancies was 0.8 eV off."}, "notes": ["Only the nearest neighbours are listed, so longer bonds may be left out.", "The remaining notes are on the crystal's structure and ground state.", "A real form can lie above another if it is made at high pressure or temperature. DFT can also misrank two forms, as r²SCAN puts rutile above anatase, and hcp Co above bcc.", "The gap in r²SCAN is typically 20 to 30% too narrow, by our tests."], "caution": "Some of these results are doubtful; see the notes after them.", "structure": {"cell": {"a": 6.563, "b": 8.263, "c": 4.513, "beta": 104.86}, "sites": [["Zn", "4g", 0, 0.3094, 0], ["P", "4i", 0.2157, 0, 0.4071], ["O", "2c", 0, 0, 0.5], ["O", "4i", 0.382, 0, 0.7136], ["O", "8j", 0.2224, 0.153, 0.222]], "relaxed_in": "r²SCAN", "starting_structure": "a calculated one from the Materials Project"}, "values": {"stable_charges": null, "transition_levels": null, "formation_energy_with_fermi_level_at_valence_band_top_eV": null, "formation_energy_with_fermi_level_in_mid_gap_eV": null}, "ground_state": {"method": "r²SCAN", "program": "our DFT code", "energy_above_hull_meV_per_atom": 10, "magnetic_order": "none"}, "notes_on_the_results": {"notes": ["Charges from +1 to −1 were calculated, in a supercell of 88 atoms whose images lie 9.7 Å apart. There, at one k-point, VASP relaxed nine defect structures with PBEsol, and then, with r²SCAN, the best at each charge that the defect held. A relaxation stops, often at its first step in the second functional, once it is predicted to gain under 4 meV more in the first or 8 meV in the second, and that gain is counted. One that runs out of steps may have up to 50 meV left. The size correction (after Kumagai and Oba) uses a static permittivity of 8 to 27 by axis. Of three sites it is on the one that is lowest at a charge of +1, by 0.29 and 1.20 eV in PBEsol. Its other charges were started only there, and on another site its levels may differ.", "The band edges are HSE06's, by our DFT code, 5.9 eV apart. Aligned by the mean electrostatic potential, HSE06's valence-band top lies 0.95 eV below r²SCAN's, and its conduction-band bottom 0.44 eV above r²SCAN's, whose gap is 4.54 eV with the supercell's settings. Unless it is said below, a deep level stays put while those edges move, so its depth changes by that edge's shift.", "The defect's levels aren't settled, since at a charge of −1 the whole cell rearranged. Started from the same rearrangement, the perfect supercell gains nothing that matters in PBEsol, so the rearrangement is the defect's own, and reaches too far for this cell.", "The study goes on without counting those runs of the defect, so none of the numbers below is settled. That leaves no calculated state at a charge of −1, though one there may be stable. It may lie far lower, so any formation energy below may be far too high, and any charge beyond those that were calculated is a guess. As the Fermi level rises through the gap, the defect's charge goes from +1 to 0. (+1/0) lies 4.43 eV above the valence-band top and 1.50 eV below the conduction-band bottom: its electron traps itself on and around one P (one with 1 F and 3 O neighbours). That comes from the closed shell's own orbital, counted from the band edge, which avoids the self-interaction that spreads such a carrier. This level moves with that edge, so HSE06's shift is no part of its depth. In our tests a carrier that spreads this far over its neighbours came out 0.2 to 0.3 eV too deep in a cell of the usual size.", "At a charge of +1, it has 1 P at 1.58 Å, where O had 1 P at 1.52 Å. At a charge of 0 the defect has the trapped electron. 34% of its orbital is on one P, with 18% on one F and 34% in all on three O nearby. The P's 3 bonds to O, of 1.48 to 1.53 Å, lengthen by between 0.03 and 0.09 Å, and its bond to F, of 1.58 Å, lengthens by 0.42 Å. At one O, the angle between its two bonds closes from 164° to 142°.", "Formation energy, not settled: 0.40 eV with the Fermi level in mid-gap (−2.57 eV at the valence-band top and 1.86 eV at the conduction-band bottom), under the conditions of growth that favour the defect most, with chemical potentials, counted from the elements at 0 K, of −3.58 eV for F and −3.16 eV for O, in equilibrium with solid ZnP₂O₆ from the Materials Project, solid ZnP₂ from the Materials Project and solid Zn₂(PO₄)F (structure by analogy). Where the energy is below zero, the defect would form until it had moved the Fermi level.", "At a charge of 0 the defect can capture a hole from the valence-band top, which frees 4.43 eV. Its luminescence isn't settled, since its levels aren't, so these numbers are only for information. The atoms then move, by 6.8 amu^½ Å in mass-weighted distance, and give 3.30 eV to phonons, so the emission peaks at 1.12 eV. Of that relaxation, 0.45 eV is the correction for the cell's size, mostly for the ions' polarisation beyond it. The motion and its forces are only those within the cell. By the forces that set off that motion, the phonons' mean energy is 44 meV, and so the Huang–Rhys factor is 75. That makes the band 0.90 eV wide at half its height in the cold, and 1.08 eV at 300 K. The two states' parabolas cross 0.10 eV up, which is the classical barrier to capture without light. Any error in HSE06's gap passes into these energies.", "At a charge of −1 at least one starting structure didn't settle, or rearranged the whole cell, and is left out.", "These further numbers aren't settled. A state at a charge of −1 isn't counted, since the whole cell rearranged. If it is counted, then by r²SCAN's own states, at +1 and −1, without the trapped one, (+1/−1) lies 2.11 eV below the conduction-band bottom.", "The remaining notes are on the crystal's structure and ground state.", "The crystal lies 10 meV per atom above another structure of this formula, one from the Materials Project in space group Pbcm."]}, "run_times": {"this_property": ["Our DFT code, r²SCAN single point (11 atoms, 80 k-points): 6 s on 4 vCPUs (Intel Xeon).", "Our DFT code, HSE06 single point with band energies (11 atoms, 48 k-points, bands at 1 k-point): 12 s on 16 vCPUs (Intel Xeon).", "Our DFT code, r²SCAN single point with band energies (11 atoms, 192 k-points, bands at 4 k-points): 8 s on 4 vCPUs (Intel Xeon).", "Our DFT code, r²SCAN DFPT Γ-point phonons, permittivity and Born charges with their ground state (11 atoms, 80 k-points): 1.7 min on 16 vCPUs (Intel Xeon).", "pydefect, finite-size charge corrections, 12 runs: 2 to 6 s each on 4 vCPUs (Intel Xeon), summing to 33 s.", "Its runs, timed or not, include those on the perfect crystal, and any on an element, but not those behind its hull of competing phases."]}}